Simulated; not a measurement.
{"formula": "La4GaBiO", "space_group": "Cmcm", "property": "electric field gradients and quadrupole couplings", "method": {"name": "r²SCAN+rVV10", "program": "dft", "known_error": "In our tests on 74 crystals, none a known magnet or with a U, 83 quadrupole couplings lay typically 10% from the measured ones, but small ones can be far off, and in four salts with nearly degenerate d orbitals Fe's Mössbauer splittings were mostly 1.6 to 3 times too large."}, "notes": ["The gradients are for atoms at rest. Vzz is the tensor's principal value of largest size. A coupling is the size of eQVzz/h, for the isotope's tabulated quadrupole moment Q (Stone, IAEA, INDC(NDS)-0833, 2021, and for Bi arXiv:2503.19488). A site's number counts its element's sites in the structure's order. The gradients are calculated with harder PAW data than usual, which can change the gradients at elements other than Bi by about a tenth.", "Spin–orbit coupling is left out, which can move the gradients at and beside Bi. In our tests it moved some heavy elements' by next to nothing, and Bi's in Bi₂Se₃ by over half.", "The gradients are those of the magnetic state, whose order, uneven filling of the orbitals or slight distortion can give a site a gradient or an asymmetry that the structure's symmetry forbids. Where it makes a site's atoms differ, the largest is given. An NQR line leaves out the hyperfine field of that order, which would split it.", "The remaining notes are on the crystal's structure and ground state.", "r²SCAN+rVV10 can give a metal moments that are too large, or that the real one lacks, and can choose the wrong order."], "caution": "Some of these results are doubtful; see the notes after them.", "values": {"sites": {"La1": {"Vzz_1e21_V_per_m2": 0.59, "asymmetry": 0.72, "isotope": "139La", "quadrupole_coupling_size_MHz": 2.94, "highest_NQR_line_MHz": 0.595}, "La2": {"Vzz_1e21_V_per_m2": -10.3, "asymmetry": 0.29, "isotope": "139La", "quadrupole_coupling_size_MHz": 51.1, "highest_NQR_line_MHz": 10.9}, "La3": {"Vzz_1e21_V_per_m2": -17.2, "asymmetry": 0.67, "isotope": "139La", "quadrupole_coupling_size_MHz": 85.9, "highest_NQR_line_MHz": 17.5}, "Ga": {"Vzz_1e21_V_per_m2": -2.06, "asymmetry": 0.77, "isotope": "69Ga", "quadrupole_coupling_size_MHz": 8.52, "highest_NQR_line_MHz": 4.66}, "Bi": {"Vzz_1e21_V_per_m2": 13.0, "asymmetry": 0.36, "Vzz_axis": "along a", "isotope": "209Bi", "quadrupole_coupling_size_MHz": 133, "highest_NQR_line_MHz": 21.9}, "O": {"Vzz_1e21_V_per_m2": 0.09, "asymmetry": 0.29, "isotope": "17O", "quadrupole_coupling_size_MHz": 0.053, "highest_NQR_line_MHz": 0.016}}}, "structure": {"cell": {"a": 6.726, "b": 17.915, "c": 6.695}, "sites": [["La", "4c", 0, 0.0576, 0.25], ["La", "4c", 0, 0.4224, 0.25], ["La", "8d", 0.25, 0.25, 0], ["Ga", "4c", 0, 0.8813, 0.25], ["Bi", "4c", 0, 0.6111, 0.25], ["O", "4c", 0, 0.2911, 0.25]], "relaxed_in": "r²SCAN+rVV10", "starting_structure": "a calculated one from the Alexandria database"}, "ground_state": {"method": "r²SCAN+rVV10", "program": "dft", "energy_above_hull_meV_per_atom": 71, "magnetic_order": "ferromagnetic", "kind_of_order_is_decided_in_this_method": false}, "notes_on_the_results": {"notes": ["By Löwdin's projections, Bi's p orbital along the axis of Vzz holds 1.25 electrons, and the two across it 1.27 each on average. These counts move charge from anions to cations, so they compare only between sites with like neighbours, and to about 0.03 electron. In our tests an imbalance of under 0.2 electron followed the gradient poorly.", "At La1, La2, La3, Ga and O, a coarser mesh of k-points may change the gradient by up to a quarter, or by 0.04 × 10²¹ V/m² where it is small.", "The remaining notes are on the crystal's structure and ground state.", "The magnetic order is undecided, since the lowest states are too close to rank with confidence."]}, "run_times": {"this_property": ["r²SCAN+rVV10 single point with electric field gradients, 2 runs (14 atoms, spin-polarised, 800 eV cutoff): 3.0 min (480 k-points) and 3.2 min (216 k-points) on 16 vCPUs (AMD EPYC).", "r²SCAN+rVV10 single point (14 atoms, 240 k-points, spin-polarised): 49 s on 16 vCPUs (AMD EPYC).", "Together these used 1.9 vCPU-hours."]}}